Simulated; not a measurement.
{"formula": "ScHfZn2", "space_group": "P4/mmm", "property": "magnetic ground state among collinear orders", "method": {"name": "r²SCAN", "program": "dft", "known_error": "On metals with no moment on V to Ni or in an f shell in our tests, it told rightly whether a magnet has a net moment or is an antiferromagnet in 4 of 7, gave moments to 7 of 18 that have no magnetic order, and made weak magnets' moments several times too large. Its competing phases and elements may have used any of our builds. Put on one zero, their energies agreed within 0.13 meV per atom in nine of ten, but about one magnetic run in fifty ended in another state."}, "notes": ["The moments are spins alone, and a site's is that within a sphere whose radius is about 0.4 of its atom's shortest bond.", "The values with spin–orbit coupling rest on a further run, with no atom moved and the spins started along c. All the others leave it out."], "caution": "Some of these results are doubtful; see the notes after them.", "values": {"magnetic_order": "antiferromagnetic", "kind_of_order_is_decided_in_this_method": false, "net_moment_μB_per_formula_unit": 0.0, "site_moments_μB": {"Sc": [0.16, -0.16], "Hf": [0.15, -0.15]}, "with_spin_orbit": {"sizes_of_spin_moments_μB": {"Sc": 0.17, "Hf": 0.15}}, "without_it_on_the_same_k_points": {"sizes_of_spin_moments_μB": {"Sc": 0.17, "Hf": 0.16}}, "list_of_orders": [{"order": "the ground state's order (spins opposed in all of the Sc–Sc pairs at 3.29 Å and none of the Hf–Hf pairs at 4.68 Å)", "energy_meV_per_magnetic_atom": -2.7}, {"order": "spins opposed in all of the Hf–Hf pairs at 4.68 Å (no moment on Sc and 0.3 μB on Hf)", "energy_meV_per_magnetic_atom": -1.1}, {"order": "parallel spins (0.1 μB on Sc)", "energy_meV_per_magnetic_atom": 0}]}, "structure": {"cell": {"a": 4.683, "c": 3.286}, "sites": [["Sc", "1a", 0, 0, 0], ["Hf", "1c", 0.5, 0.5, 0], ["Zn", "2e", 0, 0.5, 0.5]], "relaxed_in": "r²SCAN", "starting_structure": "a calculated one from the Alexandria database"}, "ground_state": {"method": "r²SCAN", "program": "dft", "energy_above_hull_meV_per_atom": 29}, "notes_on_the_results": {"notes": ["By their coarse meshes of k-points, the list's energies can be several meV off.", "The magnetic order is undecided, since the lowest states are too close to rank with confidence. One of them has a net moment of 0.4 μB per formula unit, and the values are for another. Spins are opposed in all of the Hf–Hf pairs at 3.29 Å and in all of the Sc–Sc pairs at 3.29 Å. The spins form alternating (001) layers, 3.3 Å apart. DFT often gives a metal weak moments that the real one lacks, so this one's may not be real.", "This is the lowest state found from seven collinear starts. The list's distances and energies, per Sc or Hf atom, are from rougher runs with fewer k-points, on the structure relaxed from parallel spins. With the full k-points, and relaxed only where that promised a gain, this state lies 2.3 meV per Sc or Hf atom below parallel spins. Relaxing this order promised next to no gain, so its structure is the one to which the parallel start relaxed. The list leaves out the state without moments, which lies at +4.5."]}}